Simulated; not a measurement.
{"formula": "ZrTi2Mn", "space_group": "Immm", "property": "magnetic ground state among collinear orders", "method": {"name": "r²SCAN", "program": "dft", "known_error": "On metals of V to Ni other than oxides and halides in our tests, it told rightly whether a magnet has a net moment or is an antiferromagnet in 82 of 96, made strong magnets' net moments 14% too large on average, and gave moments to 13 of 22 that have no magnetic order. Its competing phases and elements may have used any of our builds. Put on one zero, their energies agreed within 0.13 meV per atom in nine of ten, but about one magnetic run in fifty ended in another state."}, "structure": {"cell": {"a": 3.104, "b": 4.63, "c": 9.32}, "sites": [["Zr", "2a", 0, 0, 0], ["Ti", "4j", 0.5, 0, 0.29], ["Mn", "2c", 0.5, 0.5, 0]], "relaxed_in": "r²SCAN", "starting_structure": "a calculated one from the Alexandria database"}, "values": {"magnetic_order": "none", "kind_of_order_is_decided_in_this_method": true, "net_moment_μB_per_formula_unit": 0.0}, "ground_state": {"method": "r²SCAN", "program": "dft", "energy_above_hull_meV_per_atom": 54}, "notes_on_the_results": {"notes": ["No lower state came from starting with parallel or opposed spins."]}}